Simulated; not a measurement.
{"formula": "Pb3Bi2Se6", "space_group": "R-3m", "property": "refractive index and optical absorption", "method": {"name": "r²SCAN with spin–orbit coupling, by independent particles, with the shift that would give HSE06's gap without the coupling, and without excitons, local fields or phonons", "program": "dft", "known_error": "In our tests it missed 15 measured gaps of compounds of Tl, Pb or Bi by 0.4 eV on average, mostly too low, and eight refractive indices were 4% too high."}, "notes": ["Each transition is smeared by 0.1 eV, which limits how well an onset is placed.", "Local fields would lower the index and the absorption most for light polarised perpendicular to its layers. In our tests on four layered semiconductors, that index less the one within the layers was 0.2 to 0.6 too high, so a large birefringence may be half the real one, and a small one many times too small or of the wrong sign.", "The remaining notes are on the crystal's structure and ground state.", "The ground state's two gaps alone don't show whether spin–orbit coupling has inverted the bands.", "Without spin–orbit coupling, the gap in r²SCAN+rVV10 of a compound of Pb, Bi or Po can be far wider than the real one, as it is in PbTe and Bi₂Te₃.", "With spin–orbit coupling a gap in r²SCAN+rVV10 is usually too narrow, unless the bands are inverted, so it needn't be nearer the real one than the gap without."], "structure": {"cell": {"a": 4.243, "c": 61.252}, "sites": [["Pb", "3a", 0, 0, 0], ["Pb", "6c", 0, 0, 0.2737], ["Bi", "6c", 0, 0, 0.4535], ["Se", "6c", 0, 0, 0.0891], ["Se", "6c", 0, 0, 0.1889], ["Se", "6c", 0, 0, 0.363]], "relaxed_in": "r²SCAN+rVV10", "starting_structure": "a calculated one, made by putting other elements into a structure from the Materials Project or the Crystallography Open Database and relaxing it with the learned potential PET-OMat"}, "values": {"refractive_index_at_long_wavelengths": 4.84, "electronic_permittivity": 23.4, "refractive_index_at_589_nm": 5.01, "refractive_index_at_589_nm_by_polarisation": {"across c": 4.98, "along c": 5.1}, "birefringence_at_long_wavelengths": 0.3, "birefringence_at_589_nm": 0.12, "abbe_number": null, "onset_of_direct_absorption_at_1_per_μm_eV": 0.43, "onset_above_band_gap_eV": 0.12, "onset_of_direct_absorption_at_10_per_μm_eV": 1.06, "direct_absorption_at_589_nm_per_μm": 44, "efficiency_of_an_ideal_solar_cell_0.5_μm_thick_by_direct_absorption_percent": 5.4}, "ground_state": {"method": "r²SCAN+rVV10", "program": "dft", "energy_above_hull_meV_per_atom": 4, "magnetic_order": "none"}, "notes_on_the_results": {"notes": ["Every transition is moved up by 0.13 eV, which without the coupling would make the least direct gap 0.87 eV, as in HSE06. The coupling narrows r²SCAN's least direct gap by 0.55 eV, to 0.18 eV, which the shift makes 0.31 eV. It narrows r²SCAN's band gap by 0.55 eV, and the same change turns the 0.87 eV in HSE06 into 0.31 eV.", "Some polarisation reaches 1 per μm at 0.42 eV, and at 0.76 eV all of them do, a spread of 0.34 eV. By axis, it is first reached at 0.42 eV across c and 0.76 eV along c.", "Up to 7 eV, the mean ε₂, smoothed by 0.1 eV, has a peak of 32 at 2.6 eV.", "Light of 589 nm lies above the direct gap, so the index there is the real part of a complex one, which we haven't tested and which can change fast with the wavelength. The mean index doesn't rise from 656 nm to 486, where it is 4.94 and 4.69, so it has no Abbe number.", "Sunlight (AM1.5G) offers 68.8 mA/cm² above the band gap of 0.31 eV, of which a film 500 nm thick on a mirror, with no reflection at its front, absorbs 66.2. With only the radiative loss of a perfect absorber with that gap, a film's efficiency would be 5.4%.", "Without the coupling, by the same functional and shift, absorption would reach 1 per μm at 1.16 eV, which is 0.29 eV above its band gap of 0.87 eV; the spread between polarisations would be 0.12 eV; at 589 nm the absorption would be 25 per μm and the index 5.81; a film's efficiency would be 23.3%."]}, "run_times": {"this_property": ["r²SCAN single point, 2 runs (11 atoms): 12 s (49 k-points) and 20 s (169 k-points) on 4 vCPUs (Intel Xeon).", "r²SCAN single point with band energies (11 atoms, 100 k-points, bands at 55 k-points): 33 s on 16 vCPUs (AMD EPYC).", "r²SCAN single point with band energies (11 atoms, 100 k-points, bands at 17 k-points): 20 s on 4 vCPUs (Intel Xeon).", "HSE06 single point with band energies (11 atoms, 49 k-points, bands at 4 k-points): 25 s on 16 vCPUs (AMD EPYC).", "r²SCAN+SOC single point with band energies (11 atoms, 49 k-points, with a search for the band edges over many further k-points): 17 s on 16 vCPUs (AMD EPYC).", "r²SCAN+SOC ground state and band symmetries (11 atoms, 6×6×6 k-mesh): 61 s on 16 vCPUs (AMD EPYC).", "r²SCAN+SOC single point with independent-particle optics (11 atoms, 121 k-points, 3,267-point k-mesh for the optics, 282 bands): 7.2 min on 16 vCPUs (AMD EPYC).", "r²SCAN single point with independent-particle optics (11 atoms, 121 k-points, 3,267-point k-mesh for the optics, 141 bands): 93 s on 16 vCPUs (Intel Xeon).", "r²SCAN single point with independent-particle optics (11 atoms, 169 k-points, 141 bands, k·p interpolation between the k-points): 35 s on 4 vCPUs (AMD EPYC).", "Together these used 3.0 vCPU-hours."]}}